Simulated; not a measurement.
{"formula": "ZrTi4Co", "space_group": "C2/m", "property": "magnetocrystalline anisotropy and orbital moments", "method": {"name": "r²SCAN with spin–orbit coupling, in the projected form, by second variation, summed by tetrahedra", "program": "dft", "known_error": "On 20 ferromagnetic metals in our tests, given their measured structures and orders, it had the measured easy direction for 16 and the anisotropy constant within a factor of two for 10, but another order can reverse its sign. r²SCAN has no unique form for spins that can tilt. On 60 random magnets with small cells, in the DFT code but with smearing, older PAW data and coarser k-meshes, the spin–orbit part in its multicollinear form, which we trust less, differed from the projected form's by a median of 21%, and had the other sign for 6. In the projected form, second variation came within 10% of self-consistent runs for 56 of the 58 of those that had both."}, "notes": ["The anisotropy is for 0 K, and includes the dipolar energy. We haven't tested the orbital moments against measurements.", "An element's sites are numbered as they come in the structure.", "The remaining notes are on the crystal's structure and ground state.", "r²SCAN puts the magnetic metals Cr, Fe and Co too low in energy beside many of their compounds, so one that has been made can seem unstable, most of all where that element is among its competing phases.", "r²SCAN can give a metal moments that are too large, or that the real one lacks, and can choose the wrong order."], "caution": "Some of these results are doubtful; see the notes after them.", "values": {"anisotropy_constant_MJ_per_m3": 0.026, "anisotropy_energy_meV_per_magnetic_atom": 0.017, "easy_axis": "b", "hard_axis": "[0.32 0 1]", "direction_is_clear_of_the_k_point_error": true, "orbital_moments_μB": {"spins along b": {"Ti1": -0.006, "Ti2": -0.007, "Co": 0.049}, "spins along [1 0 −0.11]": {"Ti1": -0.001, "Ti2": 0.001, "Co": 0.048}}}, "structure": {"cell": {"a": 9.685, "b": 4.459, "c": 5.519, "beta": 121.4}, "sites": [["Zr", "2a", 0, 0, 0], ["Ti", "4i", 0.2895, 0, 0.6526], ["Ti", "4i", 0.3506, 0, 0.1968], ["Co", "2c", 0, 0, 0.5]], "relaxed_in": "r²SCAN", "starting_structure": "a calculated one from the Alexandria database"}, "ground_state": {"method": "r²SCAN", "program": "dft", "energy_above_hull_meV_per_atom": 77, "magnetic_order": "antiferromagnetic"}, "notes_on_the_results": {"notes": ["In the calculated order, spins are parallel out to 4.46 Å, and opposed in all of the Co–Co pairs at 5.33 Å and in all at 5.52 Å. The real crystal's pattern can be another.", "Spin–orbit coupling is added to the collinear state by second variation. In r²SCAN the spin moments within atomic spheres are Ti1 ±0.22, Ti2 ±0.23, Co ±1.38 μB.", "The easiest direction is b. Spins along [1 0 −0.11] cost 0.0166 meV per magnetic atom more, and along [0.32 0 1], the hardest, 0.0262. The barrier between the first two is K = 0.0261 MJ/m³, to within about 0.0018 from the k-points and how they are summed.", "In meV per magnetic atom, the energy along [1 0 −0.11] less that along b is made of −0.0009 from spin–orbit coupling in second variation with smearing, −0.0023 from removing the smearing and +0.0198 from the dipolar fields between the atoms (without a sample's shape). Half the change in each element's spin–orbit energy is Zr +0.0004, Ti −0.0078, Co +0.0075. That splits what two elements cause together equally between them, and would add up to the first part if second order were exact. The shares leave out what removing the smearing adds, so they are at best a rough guide to which element causes the anisotropy.", "Orbital moments are means over a site's atoms, projected on orthogonalised (Löwdin) atomic orbitals, in second variation, and positive where parallel to the atom's spin.", "The elements' parts nearly cancel, so second variation may be far off a self-consistent result.", "The dipolar part is summed over the spin density of the run without spin–orbit coupling. It leaves out each atom's field on itself, taking an atom to be all the points that lie nearest to it. With touching spheres as the atoms, it would be +0.0202 meV per magnetic atom, in place of +0.0198.", "In its projected form, r²SCAN sees the spin density only along the direction that is being tested, so a tilt of the spins away from that direction has no exchange field.", "The finest k-mesh has 1,920 points. The directions' energies are summed on it by tetrahedra, which have no smearing but converge more slowly with the k-mesh. The density, the spin and orbital moments and the elements' shares have a Gaussian smearing of 0.1 eV. The PAW data and the cutoff, of 561 eV, are the defaults of the DFT code."]}, "run_times": {"this_property": ["r²SCAN single point (12 atoms, 240 k-points, spin-polarised): 60 s on 8 vCPUs (Intel Xeon).", "NumPy and SciPy, dipolar sum over the spin density: 10 s on 8 vCPUs (Intel Xeon).", "r²SCAN single point with force-theorem magnetic anisotropy, continued from the converged state (12 atoms, 240 k-points, 1,920-point k-mesh for the non-self-consistent bands, spin-polarised): 8.4 min on 8 vCPUs (Intel Xeon).", "Together these used 77 vCPU-minutes."]}}